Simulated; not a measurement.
{"material": "amorphous SiO₂/largely crystalline HfO₂ with an oxide layer of 75% Na and 25% Mo", "family": "dipole layers between amorphous silica and largely crystalline hafnia", "design": {"dopant": "Na", "codopant": "Mo", "share": 25}, "added_cations_1e14_per_cm2": {"Mo": 1.81, "Na": 5.44}, "method": "Learned potentials made this structure. NEP89 quenched the two films, and PET-MAD relaxed them, and then, with every mass set to 25 u, melted the middle of the stack at 5000 K, held it at 3200 K for 4.5 ps, cooled it to 1400 K in 9 ps and then to 100 K, and relaxed it. r²SCAN at 500 eV (PAW, Γ point, dipole correction) then relaxed it for up to 12 steps, towards 0.12 eV/Å. Atoms tagged 0 stayed where the potentials put them, and those tagged 2 moved as one body. The undoped stacks' and crystalline oxides' values were calculated beforehand in the DFT code, with the same PAW files. A threshold shift is the vacuum step of a blank, which is the same stack with a layer of HfO₂, less this stack's.", "check_against_measurements": "This method missed its check: for six elements, differences between mean shifts were 0.32 V off, where 0.25 was allowed and predicting no change gives 0.44. That supports a large change's direction, and not its size. The other quantities are unchecked. No measured shift was compared for Mo. No measured shift was compared for Na.", "limits": "There is no silicon channel, gate metal or fixed charge, and the layer was put at the interface by hand. The potentials have no explicit long-range electrostatics. PET-MAD's energies favour large dipoles more than r²SCAN's do, so it probably exaggerates differences between layers. The slab's free faces can set its gap. The melt's height is fixed by an assumed volume for each oxide, which the added thickness mostly repeats.", "note": "This is one small glass. Its step scatters from glass to glass by 0.6 to 1.2 V, depending on the layer, so only the mean of many is a prediction. A state's shares are as the DFT code divides it among the atoms, and another division would give other shares.", "zero_of_the_shifts": "The blank only adds HfO₂ to HfO₂, which should shift nothing, yet its vacuum step lies 0.26 ± 0.05 V from that of the stack with no layer, for an unknown cause. So the zero of these shifts is unsure by about that much, and those from the blank were mostly more negative than the measured ones.", "threshold_shift_of_all_cells_V": {"mean": -1.388, "standard_error": 0.07, "cells": 127, "mean_from_the_stack_with_no_layer": -1.122}, "r2SCAN": {"vacuum_step_hafnia_less_silica_eV": -0.268, "slab_gap_eV": 3.392, "highest_filled_state_shares": {"Si": 0.0, "O": 0.96, "Hf": 0.04, "Na": 0.0, "Mo": 0.0}, "lowest_empty_state_shares": {"Si": 0.0, "O": 0.4, "Hf": 0.03, "Na": 0.01, "Mo": 0.56}, "threshold_shift_V": -1.707, "largest_force_left_eV_per_angstrom": 0.055, "dopants": {"Mo": {"effective_coordination_number": 3.9, "oxygen_bond_angstrom": 1.77, "share_of_its_oxygens_on_Si": 0.0, "share_of_its_oxygens_on_Hf": 0.62}, "Na": {"effective_coordination_number": 4.43, "oxygen_bond_angstrom": 2.383, "share_of_its_oxygens_on_Si": 0.42, "share_of_its_oxygens_on_Hf": 0.58}}, "Si_O_Si_bridges": 45, "oxygens_on_one_Si": 6, "O_O_bonds": 0}, "structure_from_the_learned_potentials": {"cell_angstrom": [10.5, 10.5, 29.0], "elements": "Si Si O O O Si O Si Si O O Si O O Si O O O O O O Si O O Si Si Si Si O O O Si O O O O Si O Si O O O O O Si O O O Si O O Si O Si O O Si O O O Si O Si O O O O O Si O Si O O O O Hf O Hf O Hf O O Hf O Hf Hf O O Hf O O O Hf O Hf O Hf O O O Hf O Hf O Hf Hf O Hf O O O O O O O O O O O O Hf O O O O Hf Hf O O Hf O O O Hf Hf Hf O Hf O O Hf O O O Na O Mo O O Na O Na O O O Na O Mo O Na Na", "tags": "01101100010001111011011010111101100111011111110010010011101000001100010021211111222212222112121221111122111221211121212122121212122221222111221111111111111111111", "positions_angstrom": [[5.265, 9.789, 6.325], [7.576, 5.749, 9.358], [1.867, 5.512, 16.455], [4.364, 3.748, 6.73], [8.709, 5.353, 10.491], [1.271, 5.918, 12.346], [2.082, 4.79, 7.381], [4.171, 7.804, 8.339], [0.012, 1.104, 7.052], [2.942, 9.271, 12.018], [4.382, 6.175, 8.058], [0.307, 8.926, 6.061], [2.952, 1.602, 7.535], [8.954, 0.933, 11.784], [9.379, 7.966, 11.607], [7.625, 3.156, 12.564], [6.344, 5.46, 12.656], [5.263, 8.869, 7.703], [9.869, 3.171, 11.206], [9.885, 9.259, 12.487], [6.665, 4.502, 8.851], [3.663, 7.9, 11.52], [1.791, 2.926, 9.262], [0.81, 10.486, 6.164], [10.143, 0.342, 12.68], [8.231, 9.89, 6.298], [10.074, 0.436, 15.88], [6.483, 6.858, 11.833], [1.19, 0.103, 15.922], [1.19, 0.678, 12.275], [0.596, 0.721, 8.55], [6.151, 3.85, 12.519], [7.586, 2.334, 10.049], [3.448, 6.298, 5.69], [4.139, 8.991, 5.399], [7.866, 7.661, 12.234], [2.702, 0.351, 11.709], [5.196, 3.107, 13.599], [2.056, 1.378, 8.868], [2.682, 6.747, 12.088], [9.317, 8.173, 9.971], [9.92, 0.795, 14.214], [6.549, 6.678, 10.218], [4.019, 7.354, 17.728], [10.147, 4.549, 10.427], [9.464, 4.615, 16.027], [1.498, 8.148, 5.27], [10.365, 4.466, 8.857], [8.465, 2.402, 11.405], [6.758, 9.815, 5.639], [2.825, 8.132, 7.48], [6.25, 3.175, 9.667], [8.307, 6.558, 8.15], [2.994, 7.885, 5.873], [3.884, 7.987, 9.914], [2.747, 0.598, 10.1], [4.955, 1.416, 13.675], [8.932, 0.849, 6.689], [10.489, 6.949, 12.168], [9.318, 9.075, 5.372], [3.603, 5.219, 6.95], [0.397, 2.699, 6.942], [4.455, 2.186, 7.337], [5.073, 0.924, 6.5], [5.51, 3.584, 11.043], [1.047, 5.09, 10.967], [5.297, 2.321, 8.736], [10.45, 8.149, 7.479], [1.056, 3.74, 8.051], [5.161, 7.744, 12.174], [9.045, 8.014, 8.309], [8.076, 9.159, 7.731], [2.06, 5.752, 23.67], [4.011, 2.21, 17.938], [9.056, 5.752, 23.667], [7.367, 0.885, 19.591], [1.963, 7.002, 19.541], [2.227, 3.674, 18.007], [9.211, 1.918, 19.4], [0.354, 0.581, 19.622], [9.049, 2.942, 23.726], [2.055, 0.501, 23.676], [0.307, 1.793, 23.304], [0.311, 0.54, 21.721], [8.943, 3.339, 17.917], [9.063, 9.63, 22.207], [9.061, 0.503, 23.678], [0.306, 3.266, 21.918], [3.808, 7.041, 23.303], [7.138, 2.179, 17.893], [2.976, 8.294, 15.175], [5.558, 8.191, 23.73], [5.609, 3.43, 18.527], [5.554, 0.501, 23.663], [0.231, 5.936, 19.613], [7.316, 0.534, 21.72], [2.059, 4.379, 22.199], [1.261, 5.04, 13.654], [10.255, 6.987, 17.648], [9.049, 9.715, 16.18], [2.883, 1.019, 16.509], [5.451, 9.908, 20.022], [9.053, 4.377, 22.201], [7.294, 5.788, 21.721], [5.624, 8.664, 18.379], [3.808, 0.75, 19.573], [7.225, 10.002, 18.141], [5.551, 4.381, 22.203], [2.06, 2.943, 23.727], [4.102, 1.171, 15.041], [2.058, 8.194, 23.729], [7.273, 7.478, 18.051], [2.08, 2.812, 16.198], [5.577, 1.944, 19.926], [7.312, 8.512, 21.918], [8.942, 9.926, 20.062], [5.553, 5.749, 23.681], [9.119, 7.231, 19.791], [3.796, 0.532, 21.715], [3.886, 10.126, 17.868], [5.559, 9.623, 22.2], [5.551, 2.942, 23.727], [2.14, 10.073, 20.134], [3.809, 8.508, 21.91], [0.282, 4.349, 18.226], [3.803, 1.792, 23.297], [7.36, 6.058, 19.582], [3.805, 3.256, 21.902], [8.981, 4.656, 20.025], [7.307, 7.041, 23.305], [0.311, 8.512, 21.908], [0.312, 5.789, 21.716], [7.301, 3.262, 21.908], [8.952, 8.744, 18.256], [0.311, 7.045, 23.299], [2.06, 9.629, 22.201], [3.812, 5.785, 21.719], [3.725, 6.076, 19.616], [0.194, 9.752, 18.236], [5.483, 7.195, 19.799], [7.304, 1.795, 23.299], [9.063, 8.191, 23.73], [1.807, 1.784, 18.84], [7.287, 4.655, 18.064], [1.209, 8.714, 14.007], [10.421, 7.148, 14.972], [4.311, 7.468, 15.9], [9.664, 1.853, 16.596], [2.165, 4.52, 20.039], [7.501, 9.201, 14.169], [5.697, 8.596, 16.047], [6.906, 0.672, 16.105], [5.613, 4.666, 20.107], [3.862, 1.18, 12.442], [4.698, 5.996, 15.099], [3.188, 4.325, 14.677], [6.289, 0.598, 13.753], [0.158, 5.96, 16.177], [3.982, 4.734, 18.087], [0.181, 3.154, 14.63], [2.037, 8.612, 18.045]]}, "structure_after_r2SCAN": {"cell_angstrom": [10.5, 10.5, 29.0], "elements": "Si Si O O O Si O Si Si O O Si O O Si O O O O O O Si O O Si Si Si Si O O O Si O O O O Si O Si O O O O O Si O O O Si O O Si O Si O O Si O O O Si O Si O O O O O Si O Si O O O O Hf O Hf O Hf O O Hf O Hf Hf O O Hf O O O Hf O Hf O Hf O O O Hf O Hf O Hf Hf O Hf O O O O O O O O O O O O Hf O O O O Hf Hf O O Hf O O O Hf Hf Hf O Hf O O Hf O O O Na O Mo O O Na O Na O O O Na O Mo O Na Na", "tags": "01101100010001111011011010111101100111011111110010010011101000001100010021211111222212222112121221111122111221211121212122121212122221222111221111111111111111111", "positions_angstrom": [[5.265, 9.789, 6.325], [7.564, 5.76, 9.354], [1.855, 5.898, 16.332], [4.364, 3.748, 6.73], [8.703, 5.384, 10.481], [1.287, 6.041, 12.284], [2.082, 4.79, 7.381], [4.171, 7.804, 8.339], [0.012, 1.104, 7.052], [2.978, 9.348, 11.997], [4.382, 6.175, 8.058], [0.307, 8.926, 6.061], [2.952, 1.602, 7.535], [8.947, 0.987, 11.686], [9.384, 8.075, 11.583], [7.616, 3.236, 12.532], [6.36, 5.547, 12.61], [5.263, 8.869, 7.703], [9.872, 3.236, 11.224], [9.855, 9.368, 12.472], [6.665, 4.502, 8.851], [3.696, 7.98, 11.505], [1.792, 2.927, 9.259], [0.81, 10.486, 6.164], [10.135, 0.454, 12.615], [8.231, 9.89, 6.298], [10.069, 0.73, 15.783], [6.503, 6.942, 11.796], [1.188, 0.43, 15.818], [1.192, 0.728, 12.204], [0.596, 0.721, 8.55], [6.151, 3.945, 12.484], [7.584, 2.375, 10.033], [3.448, 6.298, 5.69], [4.139, 8.991, 5.399], [7.883, 7.735, 12.196], [2.716, 0.418, 11.684], [5.167, 3.259, 13.566], [2.056, 1.378, 8.868], [2.729, 6.806, 12.032], [9.309, 8.24, 9.946], [9.907, 1.015, 14.102], [6.547, 6.724, 10.184], [4.01, 7.766, 17.571], [10.148, 4.6, 10.424], [9.433, 4.919, 15.889], [1.498, 8.148, 5.27], [10.365, 4.466, 8.857], [8.458, 2.469, 11.387], [6.758, 9.815, 5.639], [2.825, 8.132, 7.48], [6.239, 3.189, 9.665], [8.307, 6.558, 8.15], [2.994, 7.885, 5.873], [3.891, 8.033, 9.897], [2.782, 0.608, 10.071], [4.929, 1.569, 13.626], [8.932, 0.849, 6.689], [10.543, 7.092, 12.07], [9.318, 9.075, 5.372], [3.603, 5.219, 6.95], [0.397, 2.699, 6.942], [4.455, 2.186, 7.337], [5.073, 0.924, 6.5], [5.498, 3.638, 11.023], [1.046, 5.168, 10.937], [5.297, 2.321, 8.736], [10.45, 8.149, 7.479], [1.056, 3.74, 8.051], [5.197, 7.847, 12.136], [9.045, 8.014, 8.309], [8.076, 9.159, 7.731], [2.039, 6.248, 23.524], [3.99, 2.634, 17.82], [9.034, 6.248, 23.52], [7.346, 1.33, 19.441], [1.942, 7.436, 19.366], [2.207, 4.106, 17.844], [9.194, 2.363, 19.241], [0.327, 1.015, 19.47], [9.028, 3.439, 23.58], [2.033, 0.998, 23.53], [0.286, 2.29, 23.158], [0.29, 1.036, 21.574], [8.906, 3.749, 17.748], [9.041, 10.127, 22.06], [9.039, 1.0, 23.531], [0.285, 3.763, 21.771], [3.787, 7.538, 23.156], [7.111, 2.603, 17.734], [3.038, 8.647, 14.984], [5.536, 8.688, 23.583], [5.588, 3.866, 18.393], [5.532, 0.998, 23.516], [0.214, 6.37, 19.464], [7.294, 1.031, 21.574], [2.037, 4.876, 22.052], [1.246, 5.217, 13.617], [10.226, 7.366, 17.489], [9.045, 10.0, 16.06], [2.838, 1.404, 16.434], [5.45, 10.386, 19.876], [9.032, 4.874, 22.054], [7.272, 6.284, 21.574], [5.598, 9.116, 18.246], [3.798, 1.191, 19.441], [7.207, 10.433, 17.993], [5.53, 4.878, 22.056], [2.039, 3.44, 23.58], [4.101, 1.366, 14.997], [2.037, 8.69, 23.582], [7.244, 7.903, 17.922], [2.097, 3.204, 16.042], [5.573, 2.413, 19.796], [7.291, 9.009, 21.771], [8.92, 10.386, 19.917], [5.532, 6.246, 23.534], [9.11, 7.674, 19.647], [3.774, 1.029, 21.568], [3.865, 10.524, 17.761], [5.537, 10.12, 22.053], [5.529, 3.438, 23.58], [2.119, 10.55, 19.991], [3.788, 9.005, 21.763], [0.254, 4.773, 18.065], [3.782, 2.289, 23.15], [7.339, 6.5, 19.44], [3.784, 3.752, 21.755], [8.967, 5.116, 19.888], [7.286, 7.538, 23.158], [0.29, 9.009, 21.761], [0.291, 6.286, 21.569], [7.279, 3.758, 21.761], [8.921, 9.163, 18.13], [0.289, 7.542, 23.152], [2.038, 10.126, 22.054], [3.791, 6.282, 21.572], [3.71, 6.516, 19.462], [0.164, 10.17, 18.098], [5.444, 7.669, 19.662], [7.282, 2.292, 23.152], [9.042, 8.688, 23.583], [1.761, 2.185, 18.605], [7.278, 5.082, 17.931], [1.212, 8.947, 13.935], [10.387, 7.414, 14.821], [4.354, 7.843, 15.759], [9.63, 2.157, 16.449], [2.146, 4.962, 19.875], [7.477, 9.383, 14.17], [5.731, 8.978, 15.893], [6.977, 1.068, 15.953], [5.586, 5.143, 19.951], [3.836, 1.3, 12.402], [4.741, 6.364, 14.969], [3.225, 4.679, 14.589], [6.279, 0.777, 13.648], [0.126, 6.272, 16.069], [3.968, 5.157, 17.935], [0.197, 3.406, 14.555], [1.996, 9.022, 17.842]]}, "run_times": ["melt and quench of 2 cells with the learned potential PET-MAD, 64 runs (161 atoms): 1,928 to 7,036 s each on 4 vCPUs (AMD EPYC, Intel Xeon).", "r²SCAN relaxation, 127 runs (161 atoms): 103 to 718 s each on 16 vCPUs (AMD EPYC, Intel Xeon).", "HSE06 single point, 4 runs (161 atoms): 745 to 790 s each on 16 vCPUs (AMD EPYC, Intel Xeon)."]}